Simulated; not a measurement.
{"material": "amorphous Zr₀.₇Ca₀.₃O₁.₇ on Si₃Ge", "family": "amorphous insulators on silicon, germanium and other cubic channels", "design": {"channel": "Si3Ge", "host": "Zr", "guest": "Ca", "share": 0.3, "nitrogen": 0}, "what": "one periodic stack of amorphous Zr₀.₇Ca₀.₃O₁.₇ and Si₃Ge(001), with two interfaces", "formula": "Ca13Zr30Ge24O89Si64", "method": "A stack is periodic, with two abrupt interfaces on Si₃Ge(001), and has no native oxide, interlayer, hydrogen or fixed charge. The insulator has just enough extra anions to take the electrons of the faces' cut bonds. The channel is an unstrained, ordered cell of eight atoms, and not a random alloy. The insulator was melted and quenched between the faces by the learned potential PET-MAD, with every mass set to 25 u, under restraints that keep the channel whole, its back bonds free of anions, the anions apart and the film unpolarised. Then r²SCAN relaxed it for up to about eight steps at one k-point, with the channel's inner planes held, and lined up the two sides by the potentials at their atoms. The insulator's edges are medians over 6 cells of the glass alone, which PET-MAD quenched and r²SCAN relaxed. They are from PBE0 with 1/ε∞ of exact exchange, in one snapshot of PET-MAD's zero-point and 300 K vibrations. The channel's edges are HSE06's at r²SCAN's lattice, with the valence edge raised as spin–orbit coupling raises r²SCAN's. The code is our DFT code, but for the channel's lattice and spin–orbit shift and the glass's ε∞, which are VASP's.", "check_against_measurements": {"summary": "This method failed its check, against internal photoemission from one group on 12 channels and photoemission from seven groups on silicon. Between channels, a change in the insulator's conduction edge over the channel's valence edge was 0.68 eV off (root mean square), where 0.5 was allowed and predicting no change gives 0.70. A change of insulator was 0.69 eV off for electrons, against 0.64, and 0.87 for holes, against 0.92. Without silica, both were about twice as far off as predicting no change. Against internal photoemission, the conduction edges of insulators other than silica lay 0.5 eV too low on silicon, on average, and 0.5 eV too high on germanium. Barriers for holes were 0.7 eV too high on average, and Al₂O₃'s and HfO₂'s on silicon 0.9 to 2.3 eV too high. Nine of the alloy channels weren't compared, SiGe among them. The channel's gap, which the barrier for electrons subtracts, is unchecked, as are the density, the permittivity and the bonds.", "properties": {}}, "caveats": ["The potential feels no long-range field, and it sets where the ions near the interface end up, and so the interface's dipole. Melting eight pairs again in r²SCAN moved their mean barriers by up to 0.7 eV, and the standard errors leave that out.", "A stack has a gap if r²SCAN gives it over 0.3 eV at its one k-point. The others are averaged in, and the mean is unsound if they are the majority.", "By our own rule, a cell is partly crystallised if its cations' strongest Bragg peak is over half a perfect crystal's. Glassy ones have 0.15 to 0.4 of it, and some lie between.", "The hybrid's gaps of these glasses can miss those of real films by about 2 eV either way. Silica's is 9.9 eV against a measured 8.9 (Afanas'ev and Stesmans, 2000)."], "against_photoemission": "This very pair wasn't compared. In the check's ZrO₂ on Si, the insulator's conduction edge over the channel's valence edge is 0.57 eV below the median of 3 series of measurements (whose values span 1.0 eV), and the barrier for holes is 0.30 eV above the median of 3 series of measurements (whose values span 0.6 eV). This design may miss by another amount.", "this_stack": {"electron_barrier_ev": null, "hole_barrier_ev": null, "r2scan_gap_at_one_k_point_ev": 0.749}, "mean_of_all_stacks": {"electron_barrier_ev": null, "hole_barrier_ev": null, "percent_with_a_gap": 90.0}, "partly_crystallised": false, "strongest_bragg_peak_of_the_cations": 0.32, "mean_atom_of_the_channel_faces": {"bonds_to_insulator_anions": 1.875, "bonds_to_insulator_cations": 0.0, "bonds_along_the_face": 0.0, "share_with_under_four_bonds": 0.125}, "largest_force_left_ev_angstrom": 0.084, "quench_ps": 13.8, "structure_from_learned_potential": {"lattice_angstrom": [[10.99, 0.0, 0.0], [0.0, 10.99, 0.0], [0.0, 0.0, 31.871]], "sites_fractional": [["Si", 0.0313, 0.0282, 0.4433], ["Si", 0.2387, 0.2395, 0.4352], ["Si", 0.9807, 0.4925, 0.4334], ["Si", 0.2784, 0.7708, 0.4298], ["Si", 0.4709, 0.9783, 0.4176], ["Si", 0.7787, 0.2649, 0.4346], ["Si", 0.5223, 0.524, 0.4182], ["Si", 0.7321, 0.7159, 0.4306], ["Ge", 0.1252, 0.3774, 0.3922], ["Si", 0.3685, 0.1366, 0.3866], ["Ge", 0.1193, 0.8759, 0.3943], ["Si", 0.3751, 0.6345, 0.3837], ["Ge", 0.6299, 0.3606, 0.389], ["Si", 0.8885, 0.1248, 0.3935], ["Ge", 0.6347, 0.8708, 0.3889], ["Si", 0.8778, 0.6247, 0.387], ["Si", 0.0022, 0.251, 0.3465], ["Ge", 0.2449, 0.9971, 0.3456], ["Si", 0.0013, 0.7532, 0.3462], ["Ge", 0.2484, 0.4991, 0.3452], ["Si", 0.4992, 0.2488, 0.3441], ["Ge", 0.7593, 0.0068, 0.3469], ["Si", 0.5048, 0.7535, 0.3427], ["Ge", 0.751, 0.5001, 0.344], ["Si", 0.1236, 0.1264, 0.3017], ["Si", 0.3764, 0.3736, 0.3017], ["Si", 0.1236, 0.6264, 0.3017], ["Si", 0.3764, 0.8736, 0.3017], ["Si", 0.6236, 0.1264, 0.3017], ["Si", 0.8764, 0.3736, 0.3017], ["Si", 0.6236, 0.6264, 0.3017], ["Si", 0.8764, 0.8736, 0.3017], ["Si", 0.9986, 0.0014, 0.2596], ["Si", 0.2514, 0.2486, 0.2596], ["Si", 0.9986, 0.5014, 0.2596], ["Si", 0.2514, 0.7486, 0.2596], ["Si", 0.4986, 0.0014, 0.2596], ["Si", 0.7514, 0.2486, 0.2596], ["Si", 0.4986, 0.5014, 0.2596], ["Si", 0.7514, 0.7486, 0.2596], ["Ge", 0.1236, 0.3736, 0.2165], ["Si", 0.3764, 0.1264, 0.2165], ["Ge", 0.1236, 0.8736, 0.2165], ["Si", 0.3764, 0.6264, 0.2165], ["Ge", 0.6236, 0.3736, 0.2165], ["Si", 0.8764, 0.1264, 0.2165], ["Ge", 0.6236, 0.8736, 0.2165], ["Si", 0.8764, 0.6264, 0.2165], ["Si", 0.9986, 0.2486, 0.1724], ["Ge", 0.2514, 0.0014, 0.1724], ["Si", 0.9986, 0.7486, 0.1724], ["Ge", 0.2514, 0.5014, 0.1724], ["Si", 0.4986, 0.2486, 0.1724], ["Ge", 0.7514, 0.0014, 0.1724], ["Si", 0.4986, 0.7486, 0.1724], ["Ge", 0.7514, 0.5014, 0.1724], ["Si", 0.1236, 0.1264, 0.1293], ["Si", 0.3764, 0.3736, 0.1293], ["Si", 0.1236, 0.6264, 0.1293], ["Si", 0.3764, 0.8736, 0.1293], ["Si", 0.6236, 0.1264, 0.1293], ["Si", 0.8764, 0.3736, 0.1293], ["Si", 0.6236, 0.6264, 0.1293], ["Si", 0.8764, 0.8736, 0.1293], ["Si", 0.9983, 0.0048, 0.0903], ["Si", 0.2497, 0.2495, 0.0857], ["Si", 0.9967, 0.5044, 0.0843], ["Si", 0.2519, 0.747, 0.0875], ["Si", 0.5007, 0.9991, 0.0845], ["Si", 0.7496, 0.2507, 0.0846], ["Si", 0.507, 0.4922, 0.0858], ["Si", 0.749, 0.7502, 0.0871], ["Ge", 0.1224, 0.3751, 0.0405], ["Si", 0.3698, 0.1199, 0.0417], ["Ge", 0.1135, 0.8715, 0.0495], ["Si", 0.385, 0.6253, 0.0468], ["Ge", 0.6221, 0.3628, 0.0352], ["Si", 0.8876, 0.1301, 0.0456], ["Ge", 0.6239, 0.8664, 0.0406], ["Si", 0.8707, 0.634, 0.0417], ["Si", 0.0235, 0.2279, 0.9975], ["Ge", 0.2197, 0.0008, 0.0007], ["Si", 0.9842, 0.7749, 0.0013], ["Ge", 0.2781, 0.4899, 0.9998], ["Si", 0.4644, 0.2487, 0.9931], ["Ge", 0.7816, 0.9844, 0.0035], ["Si", 0.5066, 0.7279, 0.9975], ["Ge", 0.7314, 0.5291, 0.9937], ["O", 0.7292, 0.2533, 0.6617], ["O", 0.558, 0.5917, 0.8777], ["O", 0.6691, 0.8336, 0.5545], ["O", 0.0879, 0.7195, 0.9715], ["Ca", 0.4019, 0.9895, 0.9079], ["O", 0.0047, 0.5429, 0.4798], ["O", 0.4143, 0.3471, 0.8526], ["O", 0.5679, 0.5881, 0.7138], ["O", 0.168, 0.2238, 0.7007], ["O", 0.0573, 0.2675, 0.8356], ["O", 0.0998, 0.0985, 0.8904], ["Zr", 0.741, 0.4512, 0.606], ["Zr", 0.1883, 0.7651, 0.8318], ["O", 0.8475, 0.1359, 0.8077], ["Zr", 0.2461, 0.8033, 0.6041], ["O", 0.6869, 0.8535, 0.692], ["Ca", 0.8671, 0.404, 0.5134], ["Zr", 0.6372, 0.2214, 0.714], ["O", 0.2682, 0.2616, 0.788], ["Ca", 0.4401, 0.4475, 0.9135], ["O", 0.1233, 0.6853, 0.6302], ["Zr", 0.8276, 0.7473, 0.8134], ["O", 0.4688, 0.5578, 0.7943], ["O", 0.6557, 0.2118, 0.8498], ["Ca", 0.019, 0.535, 0.8572], ["O", 0.3478, 0.7872, 0.8787], ["O", 0.0186, 0.6957, 0.8028], ["O", 0.5172, 0.0728, 0.7086], ["O", 0.7367, 0.2286, 0.4805], ["O", 0.2897, 0.3423, 0.6009], ["O", 0.4984, 0.1606, 0.5713], ["O", 0.7756, 0.5588, 0.5545], ["O", 0.9994, 0.9986, 0.4911], ["O", 0.2263, 0.5544, 0.8429], ["O", 0.8327, 0.6272, 0.8597], ["O", 0.4245, 0.8553, 0.6214], ["O", 0.0269, 0.3108, 0.5409], ["Zr", 0.7221, 0.4967, 0.8869], ["Zr", 0.7992, 0.7348, 0.537], ["O", 0.4832, 0.1722, 0.9496], ["O", 0.8324, 0.1126, 0.8931], ["Zr", 0.6217, 0.9289, 0.7455], ["O", 0.719, 0.0825, 0.9669], ["O", 0.8062, 0.9123, 0.776], ["Ca", 0.1743, 0.4834, 0.6426], ["O", 0.4221, 0.7871, 0.9621], ["O", 0.9248, 0.6753, 0.7097], ["O", 0.7037, 0.4392, 0.8215], ["O", 0.8644, 0.7767, 0.6421], ["Zr", 0.481, 0.7141, 0.837], ["Zr", 0.0383, 0.7904, 0.6737], ["O", 0.1927, 0.8877, 0.5518], ["O", 0.5939, 0.0196, 0.8862], ["O", 0.8981, 0.8797, 0.977], ["O", 0.1303, 0.9316, 0.8323], ["Zr", 0.9466, 0.2338, 0.5894], ["Zr", 0.2438, 0.7409, 0.9348], ["Zr", 0.7267, 0.0193, 0.839], ["Ca", 0.3598, 0.2173, 0.7218], ["Ca", 0.5163, 0.722, 0.5797], ["Ca", 0.9969, 0.9171, 0.9016], ["Zr", 0.4071, 0.9474, 0.6738], ["O", 0.799, 0.5284, 0.9442], ["O", 0.8409, 0.8831, 0.8573], ["O", 0.7416, 0.3591, 0.7435], ["Ca", 0.2212, 0.253, 0.5415], ["O", 0.9764, 0.4427, 0.7872], ["O", 0.3804, 0.3679, 0.9801], ["O", 0.875, 0.3765, 0.8701], ["O", 0.7874, 0.7555, 0.4743], ["O", 0.6303, 0.6269, 0.6294], ["Ca", 0.8275, 0.9896, 0.6516], ["O", 0.5143, 0.2954, 0.7664], ["O", 0.6215, 0.6155, 0.4397], ["O", 0.2126, 0.4763, 0.7566], ["O", 0.3122, 0.6741, 0.5701], ["O", 0.5612, 0.405, 0.6075], ["Ca", 0.1383, 0.6732, 0.5235], ["Zr", 0.1056, 0.3006, 0.7541], ["Zr", 0.7536, 0.6865, 0.6799], ["O", 0.5986, 0.6233, 0.9798], ["O", 0.0364, 0.4397, 0.704], ["O", 0.1163, 0.126, 0.5897], ["Zr", 0.9217, 0.0512, 0.7527], ["O", 0.9664, 0.7897, 0.5473], ["Zr", 0.845, 0.3235, 0.8057], ["O", 0.2315, 0.9288, 0.95], ["O", 0.6301, 0.3582, 0.9179], ["O", 0.0512, 0.9249, 0.622], ["O", 0.8725, 0.3839, 0.4402], ["Zr", 0.0264, 0.9619, 0.5577], ["O", 0.228, 0.9093, 0.6706], ["O", 0.5901, 0.0537, 0.7926], ["O", 0.0929, 0.1036, 0.7725], ["O", 0.4598, 0.8499, 0.7242], ["O", 0.9917, 0.9654, 0.7001], ["O", 0.9304, 0.3975, 0.6223], ["Zr", 0.9711, 0.2256, 0.8935], ["O", 0.2791, 0.5609, 0.9487], ["Zr", 0.1325, 0.0826, 0.6543], ["O", 0.1117, 0.7358, 0.8897], ["Zr", 0.0456, 0.587, 0.7471], ["O", 0.3789, 0.8822, 0.4395], ["Zr", 0.4936, 0.2004, 0.8221], ["O", 0.4918, 0.32, 0.6805], ["O", 0.7516, 0.0747, 0.7208], ["Zr", 0.8863, 0.3424, 0.684], ["O", 0.1209, 0.1228, 0.9852], ["O", 0.1403, 0.1296, 0.4436], ["O", 0.9314, 0.2405, 0.7399], ["O", 0.2965, 0.2901, 0.4766], ["O", 0.7512, 0.639, 0.7668], ["Ca", 0.6829, 0.131, 0.5433], ["Zr", 0.4365, 0.2537, 0.6166], ["O", 0.9667, 0.1776, 0.6534], ["Zr", 0.5114, 0.5058, 0.6618], ["O", 0.6189, 0.81, 0.8139], ["Zr", 0.3224, 0.4439, 0.8086], ["O", 0.243, 0.6957, 0.4691], ["O", 0.3345, 0.1158, 0.6521], ["O", 0.7766, 0.3027, 0.5683], ["O", 0.3494, 0.5649, 0.666], ["O", 0.3385, 0.755, 0.7974], ["O", 0.1537, 0.7074, 0.7197], ["O", 0.9748, 0.2847, 0.9541], ["Zr", 0.175, 0.1127, 0.8308], ["O", 0.8677, 0.0633, 0.5757], ["Ca", 0.3567, 0.6698, 0.7317], ["O", 0.772, 0.492, 0.6699], ["Zr", 0.6564, 0.1733, 0.917], ["Zr", 0.6345, 0.5018, 0.767], ["O", 0.3555, 0.091, 0.8455]]}, "structure_after_r2scan": {"lattice_angstrom": [[10.99, 0.0, 0.0], [0.0, 10.99, 0.0], [0.0, 0.0, 31.871]], "sites_fractional": [["Si", 0.0273, 0.0289, 0.4431], ["Si", 0.2345, 0.2385, 0.436], ["Si", 0.9756, 0.4944, 0.4337], ["Si", 0.2773, 0.766, 0.4307], ["Si", 0.4614, 0.9712, 0.4146], ["Si", 0.7777, 0.2659, 0.4344], ["Si", 0.5318, 0.5293, 0.4134], ["Si", 0.7304, 0.7202, 0.4305], ["Ge", 0.1231, 0.3792, 0.3936], ["Si", 0.367, 0.1384, 0.3877], ["Ge", 0.1176, 0.8742, 0.3958], ["Si", 0.3747, 0.634, 0.3834], ["Ge", 0.6269, 0.3555, 0.3893], ["Si", 0.8875, 0.1255, 0.394], ["Ge", 0.6326, 0.8724, 0.3887], ["Si", 0.8761, 0.6277, 0.3875], ["Si", 0.0019, 0.2516, 0.3468], ["Ge", 0.2441, 0.9951, 0.3463], ["Si", 0.0011, 0.7534, 0.346], ["Ge", 0.2474, 0.4977, 0.3451], ["Si", 0.4972, 0.2469, 0.3435], ["Ge", 0.7592, 0.0077, 0.3466], ["Si", 0.5042, 0.7532, 0.3422], ["Ge", 0.7499, 0.5008, 0.3446], ["Si", 0.1236, 0.1264, 0.3017], ["Si", 0.3764, 0.3736, 0.3017], ["Si", 0.1236, 0.6264, 0.3017], ["Si", 0.3764, 0.8736, 0.3017], ["Si", 0.6236, 0.1264, 0.3017], ["Si", 0.8764, 0.3736, 0.3017], ["Si", 0.6236, 0.6264, 0.3017], ["Si", 0.8764, 0.8736, 0.3017], ["Si", 0.9986, 0.0014, 0.2596], ["Si", 0.2514, 0.2486, 0.2596], ["Si", 0.9986, 0.5014, 0.2596], ["Si", 0.2514, 0.7486, 0.2596], ["Si", 0.4986, 0.0014, 0.2596], ["Si", 0.7514, 0.2486, 0.2596], ["Si", 0.4986, 0.5014, 0.2596], ["Si", 0.7514, 0.7486, 0.2596], ["Ge", 0.1236, 0.3736, 0.2165], ["Si", 0.3764, 0.1264, 0.2165], ["Ge", 0.1236, 0.8736, 0.2165], ["Si", 0.3764, 0.6264, 0.2165], ["Ge", 0.6236, 0.3736, 0.2165], ["Si", 0.8764, 0.1264, 0.2165], ["Ge", 0.6236, 0.8736, 0.2165], ["Si", 0.8764, 0.6264, 0.2165], ["Si", 0.9986, 0.2486, 0.1724], ["Ge", 0.2514, 0.0014, 0.1724], ["Si", 0.9986, 0.7486, 0.1724], ["Ge", 0.2514, 0.5014, 0.1724], ["Si", 0.4986, 0.2486, 0.1724], ["Ge", 0.7514, 0.0014, 0.1724], ["Si", 0.4986, 0.7486, 0.1724], ["Ge", 0.7514, 0.5014, 0.1724], ["Si", 0.1236, 0.1264, 0.1293], ["Si", 0.3764, 0.3736, 0.1293], ["Si", 0.1236, 0.6264, 0.1293], ["Si", 0.3764, 0.8736, 0.1293], ["Si", 0.6236, 0.1264, 0.1293], ["Si", 0.8764, 0.3736, 0.1293], ["Si", 0.6236, 0.6264, 0.1293], ["Si", 0.8764, 0.8736, 0.1293], ["Si", 0.9994, 0.0042, 0.091], ["Si", 0.2473, 0.25, 0.0861], ["Si", 0.996, 0.5038, 0.0848], ["Si", 0.2514, 0.7469, 0.0883], ["Si", 0.5004, 0.9983, 0.0854], ["Si", 0.7496, 0.2502, 0.085], ["Si", 0.5071, 0.4912, 0.0861], ["Si", 0.7472, 0.7503, 0.0871], ["Ge", 0.1185, 0.3743, 0.0405], ["Si", 0.3663, 0.1163, 0.0437], ["Ge", 0.1129, 0.8696, 0.0503], ["Si", 0.3822, 0.6238, 0.0482], ["Ge", 0.6212, 0.3603, 0.0352], ["Si", 0.8869, 0.1283, 0.0469], ["Ge", 0.6209, 0.867, 0.0406], ["Si", 0.8676, 0.6307, 0.0424], ["Si", 0.0195, 0.2246, 0.9985], ["Ge", 0.2166, 0.0001, 0.002], ["Si", 0.9801, 0.7733, 0.0035], ["Ge", 0.2769, 0.4872, 0.0022], ["Si", 0.4606, 0.2456, 0.9965], ["Ge", 0.7811, 0.9843, 0.0058], ["Si", 0.5028, 0.725, 0.9993], ["Ge", 0.7275, 0.5275, 0.9948], ["O", 0.7152, 0.2716, 0.6594], ["O", 0.5461, 0.5808, 0.8801], ["O", 0.6534, 0.8288, 0.5563], ["O", 0.0816, 0.7147, 0.9735], ["Ca", 0.3976, 0.9794, 0.9106], ["O", 0.9966, 0.5469, 0.48], ["O", 0.398, 0.343, 0.8535], ["O", 0.553, 0.582, 0.7154], ["O", 0.1502, 0.216, 0.7045], ["O", 0.0401, 0.2603, 0.8322], ["O", 0.0882, 0.1016, 0.8913], ["Zr", 0.7282, 0.4512, 0.6074], ["Zr", 0.1815, 0.7584, 0.8333], ["O", 0.8167, 0.1365, 0.8073], ["Zr", 0.2256, 0.8075, 0.6054], ["O", 0.6714, 0.8567, 0.689], ["Ca", 0.8552, 0.4083, 0.5136], ["Zr", 0.6224, 0.2349, 0.7112], ["O", 0.2621, 0.249, 0.7897], ["Ca", 0.4305, 0.4366, 0.9148], ["O", 0.1088, 0.6908, 0.6347], ["Zr", 0.8149, 0.7481, 0.8151], ["O", 0.4579, 0.5559, 0.797], ["O", 0.6192, 0.1928, 0.8541], ["Ca", 0.0064, 0.539, 0.8587], ["O", 0.3409, 0.7796, 0.8816], ["O", 0.0093, 0.6935, 0.805], ["O", 0.505, 0.0827, 0.7055], ["O", 0.7327, 0.231, 0.4803], ["O", 0.2757, 0.3475, 0.5998], ["O", 0.4911, 0.1609, 0.5735], ["O", 0.7654, 0.5597, 0.5559], ["O", 0.9909, 0.9978, 0.4906], ["O", 0.2148, 0.5516, 0.8434], ["O", 0.8184, 0.6266, 0.8607], ["O", 0.404, 0.8579, 0.621], ["O", 0.0127, 0.3126, 0.5405], ["Zr", 0.7119, 0.49, 0.8877], ["Zr", 0.7856, 0.7349, 0.5379], ["O", 0.4775, 0.1672, 0.9534], ["O", 0.8195, 0.1157, 0.8933], ["Zr", 0.6104, 0.9464, 0.7405], ["O", 0.7203, 0.0881, 0.9705], ["O", 0.7816, 0.9115, 0.7736], ["Ca", 0.162, 0.4935, 0.6399], ["O", 0.4162, 0.7824, 0.964], ["O", 0.9111, 0.6827, 0.7147], ["O", 0.6907, 0.425, 0.8224], ["O", 0.8589, 0.7792, 0.6444], ["Zr", 0.4755, 0.711, 0.8417], ["Zr", 0.0282, 0.7965, 0.6782], ["O", 0.1774, 0.8875, 0.5514], ["O", 0.5937, 0.9993, 0.8939], ["O", 0.8952, 0.8787, 0.9794], ["O", 0.1252, 0.9256, 0.8367], ["Zr", 0.9337, 0.2369, 0.5896], ["Zr", 0.2364, 0.7349, 0.9371], ["Zr", 0.7009, 0.0082, 0.841], ["Ca", 0.345, 0.2236, 0.7208], ["Ca", 0.4963, 0.7221, 0.5803], ["Ca", 0.9929, 0.9148, 0.9009], ["Zr", 0.391, 0.9547, 0.6727], ["O", 0.7912, 0.5234, 0.9447], ["O", 0.8422, 0.8912, 0.8543], ["O", 0.7328, 0.3639, 0.7417], ["Ca", 0.2056, 0.2578, 0.5405], ["O", 0.9668, 0.4442, 0.7878], ["O", 0.3763, 0.3638, 0.983], ["O", 0.8681, 0.3772, 0.87], ["O", 0.779, 0.7619, 0.4751], ["O", 0.6166, 0.6311, 0.6308], ["Ca", 0.8155, 0.988, 0.6501], ["O", 0.504, 0.2977, 0.7652], ["O", 0.624, 0.6138, 0.4403], ["O", 0.2015, 0.4645, 0.7582], ["O", 0.2877, 0.6722, 0.5729], ["O", 0.5455, 0.4115, 0.6071], ["Ca", 0.1264, 0.6808, 0.5225], ["Zr", 0.0941, 0.2955, 0.7586], ["Zr", 0.7451, 0.6902, 0.68], ["O", 0.5953, 0.6212, 0.9818], ["O", 0.0255, 0.4443, 0.7038], ["O", 0.1012, 0.1293, 0.5895], ["Zr", 0.9024, 0.0527, 0.7544], ["O", 0.9506, 0.7936, 0.5494], ["Zr", 0.8368, 0.3213, 0.8046], ["O", 0.2259, 0.9248, 0.9519], ["O", 0.6224, 0.3521, 0.9192], ["O", 0.0427, 0.9269, 0.6226], ["O", 0.8687, 0.3859, 0.4406], ["Zr", 0.0132, 0.9653, 0.5575], ["O", 0.2132, 0.914, 0.6732], ["O", 0.563, 0.0417, 0.794], ["O", 0.0731, 0.0922, 0.7755], ["O", 0.4463, 0.8609, 0.7232], ["O", 0.9751, 0.9707, 0.7007], ["O", 0.9217, 0.3999, 0.6223], ["Zr", 0.9574, 0.2257, 0.8941], ["O", 0.273, 0.5548, 0.9507], ["Zr", 0.1177, 0.0861, 0.6549], ["O", 0.1047, 0.7303, 0.8916], ["Zr", 0.0352, 0.5858, 0.7482], ["O", 0.3754, 0.8807, 0.4409], ["Zr", 0.4694, 0.1941, 0.821], ["O", 0.4743, 0.3261, 0.6792], ["O", 0.7359, 0.0853, 0.7191], ["Zr", 0.8799, 0.3466, 0.6846], ["O", 0.1198, 0.1227, 0.9863], ["O", 0.1379, 0.1284, 0.446], ["O", 0.9198, 0.2423, 0.7422], ["O", 0.292, 0.29, 0.4774], ["O", 0.7278, 0.6392, 0.7715], ["Ca", 0.6723, 0.1371, 0.5426], ["Zr", 0.4227, 0.2605, 0.6159], ["O", 0.9525, 0.1815, 0.654], ["Zr", 0.4961, 0.5126, 0.6618], ["O", 0.6189, 0.8109, 0.8281], ["Zr", 0.3131, 0.4425, 0.8096], ["O", 0.2465, 0.6912, 0.4708], ["O", 0.3161, 0.1227, 0.6516], ["O", 0.7649, 0.3057, 0.5684], ["O", 0.3354, 0.5739, 0.6664], ["O", 0.3348, 0.7545, 0.8002], ["O", 0.1448, 0.7103, 0.7239], ["O", 0.9668, 0.2793, 0.9552], ["Zr", 0.1633, 0.1058, 0.8323], ["O", 0.854, 0.065, 0.5765], ["Ca", 0.35, 0.6798, 0.7331], ["O", 0.7697, 0.5009, 0.6695], ["Zr", 0.6466, 0.1658, 0.9197], ["Zr", 0.6196, 0.4976, 0.7689], ["O", 0.3434, 0.0846, 0.8493]]}, "definitions": "The barrier for holes is the channel's valence edge less the insulator's, and that for electrons is the insulator's conduction edge less the channel's. By our own rule, the glass's valence edge passes over one filled level for every 20 anions, which in oxides usually puts it 0.2 to 0.7 eV under the highest, and with nitrogen can put it further. Its conduction edge passes over up to as many empty levels that are spread over fewer than ten atoms.", "notes_on_the_results": {"why_null": "On silicon, melts by this potential put the conduction edges of Al₂O₃, AlN and ZrO₂ 0.9 to 1.7 eV below those from internal photoemission. Si₃Ge wasn't compared, but its faces are mostly silicon, so its barriers are left null too where the cations are mostly Al or mostly Zr."}, "run_times": ["r²SCAN and HSE06 on the channel's crystal in our DFT code (8 atoms): 120 s on 16 vCPUs (Intel Xeon).", "melt, quench and vibrations of the glass with PET-MAD, 6 runs (100 atoms): 851 to 1,569 s each on 4 vCPUs (AMD EPYC, Intel Xeon).", "r²SCAN relaxation of the glass in our DFT code, 6 runs (100 atoms): 178 to 319 s each on 16 vCPUs (Intel Xeon).", "levels of the glass in our DFT code, once with HSE06 and twice with dielectric-dependent PBE0, 6 runs (100 atoms): 159 to 782 s each on 16 vCPUs (AMD EPYC, Intel Xeon).", "melt and quench of the insulator on the channel with PET-MAD, 10 runs (220 atoms): 408 to 1,580 s each on 16 vCPUs (AMD EPYC, Intel Xeon).", "r²SCAN relaxation of the stack in our DFT code, 10 runs (220 atoms): 159 to 404 s each on 16 vCPUs (AMD EPYC, Intel Xeon)."]}